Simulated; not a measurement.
{"formula": "Tl2FeBr2F2", "space_group": "C2/m", "property": "magnetic ground state among collinear orders", "method": {"name": "r²SCAN+U+rVV10 (U = 2.5 eV on Fe)", "program": "dft", "known_error": "On oxides and halides with a U in our tests, it told rightly whether a magnet has a net moment or is an antiferromagnet in 158 of 184, missed measured ordered moments by 0.3 μB on average, and gave an order to 10 of 11 that really have none. Its competing phases and elements may have used any of our builds. Put on one zero, their energies agreed within 0.13 meV per atom in nine of ten, but about one magnetic run in fifty ended in another state."}, "notes": ["The moments are spins alone, and a site's is that within a sphere whose radius is about 0.4 of its atom's shortest bond.", "The values with spin–orbit coupling rest on a further run, with no atom moved and the spins started along c. All the others leave it out.", "In our tests on five chlorides and bromides, the gap in r²SCAN with a U was up to 1.5 eV too narrow. We have tested no fluoride, whose gap may be several eV too narrow.", "With spin–orbit coupling a gap in r²SCAN+U+rVV10 is usually too narrow, so it needn't be nearer the real one than the gap without."], "caution": "Some of these results are doubtful; see the notes after them.", "structure": {"cell": {"a": 12.424, "b": 3.973, "c": 7.809, "beta": 122.18}, "sites": [["Tl", "4i", 0.173, 0, 0.7159], ["Fe", "2a", 0, 0, 0], ["Br", "4i", 0.4419, 0, 0.7249], ["F", "4i", 0.1741, 0, 0.0638]], "relaxed_in": "r²SCAN+U+rVV10 (U = 2.5 eV on Fe)", "starting_structure": "a calculated one from the Alexandria database"}, "values": {"magnetic_order": "antiferromagnetic", "kind_of_order_is_decided_in_this_method": true, "net_moment_μB_per_formula_unit": 0.0, "site_moments_μB": {"Fe": [3.34, -3.34], "Br": [0.04, -0.04], "F": [0.05, -0.05]}, "with_spin_orbit": {"sizes_of_spin_moments_μB": {"Fe": 3.33}}, "without_it_on_the_same_k_points": {"sizes_of_spin_moments_μB": {"Fe": 3.34}}, "list_of_orders": [{"order": "the ground state's order (spins opposed in none of the Fe–Fe pairs at 3.97 Å, none at 6.52 Å and all at 7.20 Å)", "energy_meV_per_magnetic_atom": -1.0}, {"order": "spins opposed in none of the Fe–Fe pairs at 3.97 Å, all at 6.52 Å and all at 7.20 Å", "energy_meV_per_magnetic_atom": -0.9}, {"order": "spins opposed in none of the Fe–Fe pairs at 3.97 Å, all at 6.52 Å and none at 7.20 Å", "energy_meV_per_magnetic_atom": -0.5}, {"order": "parallel spins", "energy_meV_per_magnetic_atom": 0}, {"order": "spins opposed in all of the Fe–Fe pairs at 3.97 Å, half at 6.52 Å and half at 7.20 Å", "energy_meV_per_magnetic_atom": 2.9}]}, "ground_state": {"method": "r²SCAN+U+rVV10", "program": "dft", "energy_above_hull_meV_per_atom": 45}, "notes_on_the_results": {"notes": ["By their coarse meshes of k-points, the list's energies can be several meV off.", "Spins are parallel out to 6.52 Å, and opposed in all of the Fe–Fe pairs at 7.20 Å and in all at 7.81 Å. The spins form alternating (001) layers, 6.6 Å apart.", "This is the lowest state found from seven collinear starts. The list's distances and energies, per Fe, are from rougher runs with fewer k-points, on the structure relaxed from parallel spins. With the full k-points, and relaxed only where that promised a gain, this state lies 1.0 meV per Fe below parallel spins. Relaxing this order promised next to no gain, so its structure is the one to which the parallel start relaxed. The list leaves out further states, from +1.2 up.", "The electrons with a U may settle in several states, and this is the lowest that a search found in this cell."]}}